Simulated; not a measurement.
{"formula": "BiCdS2Br", "space_group": "C2/m", "property": "point defect", "of": {"defect": "In on Cd's site", "site": ["Cd", "2a", 0, 0, 0]}, "method": {"name": "HSE06 supercell at one k-point, with the atoms held where r²SCAN left them after a search in PBEsol, and corrected for its size", "program": "VASP 6.6.1, with our DFT code for the band gap and the permittivities, and pydefect 0.10.1 for the correction"}, "notes": ["Charges from +1 to −1 were calculated, in a supercell of 50 atoms whose images lie 9.7 Å apart. There, at one mean-value k-point, away from Γ, VASP relaxed twelve defect structures with PBEsol, and then, with r²SCAN, the best at each charge that the defect held. A relaxation stops, often at its first step in the second functional, once it is predicted to gain under 4 meV more in the first or 8 meV in the second, and that gain is counted. One that runs out of steps may have up to 50 meV left. The size correction (after Kumagai and Oba) uses a static permittivity of 15 to 53 by axis. Of two sites it is on the one that is lowest at a charge of +1, by 0.09 eV in PBEsol. Its other charges were started only there, and on another site its levels may differ.", "Only the nearest neighbours are listed, so longer bonds may be left out.", "In such a compound of Bi, HSE06's gap may be too wide as well as too narrow, and the levels' depths err with it.", "The remaining notes are on the crystal's structure and ground state.", "Without spin–orbit coupling, the gap in r²SCAN of a compound of Pb, Bi or Po can be far wider than the real one, as it is in PbTe and Bi₂Te₃.", "With spin–orbit coupling a gap in r²SCAN is usually too narrow, so it needn't be nearer the real one than the gap without."], "values": {"host_band_gap_eV": 2.58, "stable_charges": [1, -1], "further_charges_may_be_stable": true, "transition_levels": [{"charges": "+1/-1", "above_valence_band_eV": 2.31, "below_conduction_band_eV": 0.27}]}, "structure": {"cell": {"a": 13.073, "b": 4.03, "c": 9.656, "beta": 91.58}, "sites": [["Bi", "4i", 0.283, 0, 0.1941], ["Cd", "2a", 0, 0, 0], ["Cd", "2c", 0, 0, 0.5], ["S", "4i", 0.0812, 0, 0.7564], ["S", "4i", 0.3563, 0, 0.9464], ["Br", "4i", 0.3625, 0, 0.57]], "relaxed_in": "r²SCAN", "starting_structure": "a measured one from the Crystallography Open Database"}, "ground_state": {"method": "r²SCAN", "program": "our DFT code", "energy_above_hull_meV_per_atom": 0, "magnetic_order": "none"}, "notes_on_the_results": {"notes": ["VASP then ran HSE06 on three of the defect's structures and on the perfect cell, with the atoms held. Those are the states that were stable in r²SCAN or might become so, and the hybrid hasn't tested any other charge. The valence-band top is the perfect cell's highest level, moved by r²SCAN's step from its k-point to the true top, and the gap of 2.6 eV is HSE06's by our DFT code. These values leave out spin–orbit coupling, which narrows the ground state's gap by 0.43 eV.", "As the Fermi level rises through the gap, the defect's charge goes from +1 to −1. (+1/−1) lies 2.31 eV above the valence-band top and 0.27 eV below the conduction-band bottom. It takes more than one electron at once, but there the charge 0 lies 0.08 eV higher, so near that a negative U isn't shown.", "Counting from the valence-band top, the study from r²SCAN's energies, in the same gap, has (+1/−1) at 2.33 eV. Not all of that study's levels are settled.", "At a charge of +1, it has 6 S at 2.56 to 2.70 Å, where Cd had 6 S at 2.61 to 2.79 Å. At a charge of −1, it has 6 S at 2.83 to 2.90 Å, where Cd had 6 S at 2.61 to 2.79 Å."], "on_the_method": {"known_error": "Twenty donors' levels were 0.13 eV from measured ones on average, but the eight deeper than 0.1 eV were 0.3 off and the worst 1.2."}}, "run_times": {"this_property": ["Our DFT code, r²SCAN single point, 2 runs (10 atoms): 8 s (40 k-points) and 15 s (162 k-points) on 4 vCPUs (AMD EPYC).", "Our DFT code, HSE06 single point with band energies (10 atoms, 48 k-points, bands at 1 k-point): 42 s on 16 vCPUs (AMD EPYC).", "Our DFT code, r²SCAN single point with band energies (10 atoms, 96 k-points, bands at 4 k-points): 19 s on 4 vCPUs (Intel Xeon).", "Our DFT code, r²SCAN DFPT Γ-point phonons, permittivity and Born charges with their ground state (10 atoms, 60 k-points, further k-points of its own for the field's response): 53 s on 16 vCPUs (AMD EPYC).", "pydefect, finite-size charge corrections, 13 runs: 2 to 3 s each on 4 vCPUs, summing to 30 s.", "Its runs, timed or not, include those on the perfect crystal, and the semilocal search for the defect's structures."]}}